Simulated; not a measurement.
{"property": "formation energy and charge levels of a defect in a 2D semiconductor or insulator", "host": "monolayer SnS₂ (1T)", "formula": "SnS2", "defect": "an interstitial of vanadium (V) inside the layer", "symbol": "V_i", "series": ["Interstitials in monolayer SnS₂, with what is put in changing", "Monolayers with V as an interstitial, with the host changing"], "method": "Plane-wave PAW DFT in our DFT code, on a free-standing monolayer that repeats only in its plane, with no symmetry and no vibrations. r²SCAN+rVV10 made 98 rough relaxations in a cell of 36 sites at one k-point, from different sites, remade bonds, random moves and net spins, and from the lowest neutral shapes among 120 relaxations in a learned potential. The search had no starts from the learned potential PET-MAD. In 3,051 other cases its starts gave a neutral form over 0.1 eV (4% of a typical gap) below the other first starts' in 1.0%, and such a form of another defect in 2.4%. That test covered only neutral states. r²SCAN+rVV10 relaxed the lowest few at each charge in the main cell of 108 sites at Γ, and HSE06, which has no dispersion here, relaxed the lowest few of those, and each charge's shape at the next. r²SCAN+rVV10 also tried HSE06's lowest. rev-vdW-DF2 relaxed only r²SCAN+rVV10's lowest, or failing that HSE06's. Each of these three functionals has its own lattice, which is held. Forces were brought under 0.025 eV/Å. The charges from −2 to +2 were tried. The screened hybrid is a single point on HSE06's structure. It is r²SCAN with a share of exact exchange that follows the sheet's calculated screening, from 13% at short range to 100% at long range. Spin–orbit coupling is only in the values that name it, which are single points with any moment along the normal. Each listed charge's lowest state in the main cell was tested by our DFT code's search for lower electronic states. A charged cell is corrected to a lone defect by our own form of the dielectric-slab correction (after Komsa and others, Phys. Rev. X 4, 031044), with r²SCAN+rVV10's static polarisabilities and the far atoms' potentials.", "lab_check_and_known_error": "This kind missed its lab check for levels, sites and ionisation energies, and passed it for the type of doping. The levels were measured by tunnelling in Mo and W dichalcogenides on substrates, while these sheets are free, and are themselves uncertain by 0.1 to 0.35 eV. With spin–orbit shifts added, HSE06's one-electron levels missed 21 measured depths by 0.30 eV on average (14% of the gap, against a mark of 10%), mostly by being shallower, and ordered 87% of clearly different pairs rightly. Its charge transition levels missed 12 by 0.29 eV (15%), the screened hybrid's by 0.27 (14%), and both ordered only 55% rightly. HSE06 had the measured type of doping in 24 of 26 cases, and the site, shape or spin in 10 of 14, some of them measured on thicker crystals, and two hosts' ionisation energies missed by 3% on average. Before doubtful measurements were set aside those were 25 of 29, 10 of 15 and, for three hosts, 6%. No formation energy was checked against a measurement. In r²SCAN+rVV10, and mostly in Mo and W dichalcogenides, a cell about twice as large moved formation energies and levels by 0.02 eV on average (under 1% of the mean energy or gap), though a shallow carrier's can move by 0.2. In that functional VASP repeated 49 formation energies to 0.02 eV on average (0.7% of their mean size), and 99 levels to under 0.01 eV (0.3% of the gap). In 59 cases from across this kind, a search with three times the starts found an HSE06 state that was over 0.1 eV lower (4% of a typical gap) at 10 of 195 charges, by up to 0.85 eV, though at none in a Mo or W dichalcogenide.", "definitions": "A defect counts as named while its guests stay near their sites and no other atom leaves its own by most of a bond. Other defects of the same atoms, such as swaps, weren't searched in full. Charge transition levels are thermodynamic, between the lowest shapes and spins found at each charge, and include the weakly screened energy of charging a sheet in vacuum. Of the band gaps, only the screened hybrid's and G₀W₀'s have that energy too, so a level just beyond another method's edge (a negative depth) can be inside a free sheet's gap. The screened hybrid's depths can be a few tenths of an eV too large, as its gap is mostly wider than G₀W₀'s and lacks spin–orbit coupling. A substrate or a dielectric would narrow the gap, and make donors and acceptors shallower. A carrier spreads over the cell if its mean weight on the outer half of the atoms is over 60% of that on all. A charge that is only such a carrier isn't counted, and a method that doesn't hold a charge has no value for its levels. A defect that is positive at mid-gap acts as a donor, and one that is negative as an acceptor, while a neutral one may still be a deep trap. There two charges are given where a level lies within 0.1 eV, and a neutral defect's spread carrier counts as given up. The screening length is 2π times the in-plane polarisability. One-electron levels are Kohn–Sham eigenvalues above that method's valence band, aligned by the far atoms with no charge correction. They're among the ten bands on either side of the last filled one, less those that spread over the cell. Without spin or spin–orbit coupling each holds two electrons. HSE06's solid reservoirs have r²SCAN+rVV10's cells, which are scaled to its own minimum unless they hold layers, chains or molecules. In a limit that is rich in one of the host's elements, the monolayer sets the other's, and no further compound is considered. A method in which the monolayer is unstable against its elements has no such limits. Heights count from the bent sheet, and nearest atoms are in Å from the defect's middle, with z along the normal. Moments are Hirshfeld's. A small v is a vacancy.", "notes": ["HSE06 suits metals poorly, so its formation energies that rest on metallic vanadium are less sure, though the levels don't rest on that. In HSE06, r²SCAN+rVV10 and rev-vdW-DF2 that metal has a cohesion of about 3.5, 4.9 and 5.6 eV an atom.", "In HSE06 and r²SCAN+rVV10 neutral V_i is metastable, since the same atoms are lower as another defect, which is described at the end. No barrier between them was calculated, and no other neutral value is of that form.", "V_i(+1) ended with another shape in rev-vdW-DF2 than it started with.", "At the charge -2, HSE06 didn't hold a further electron at the defect.", "The charge +3 wasn't tried, and may be stable too.", "In HSE06 the charge -1 is stable over less than 0.15 eV, which is within the method's error."], "host_values": {"lattice_constants_Å": {"HSE06": [3.66], "r²SCAN+rVV10": [3.655], "rev-vdW-DF2": [3.683]}, "bonds_in_HSE06_Å": {"Sn–S": [2.56]}, "band_gap_eV": {"HSE06": 2.52, "screened hybrid": 3.58, "r²SCAN+rVV10": 1.95, "rev-vdW-DF2": 1.48, "r²SCAN+rVV10 with spin–orbit coupling": 1.96, "G₀W₀ from r²SCAN, on HSE06's structure": 3.38}, "valence_band_from_the_vacuum_eV": {"HSE06": -7.44, "screened hybrid": -8.03, "r²SCAN+rVV10": -7.11, "rev-vdW-DF2": -6.95, "r²SCAN+rVV10 with spin–orbit coupling": -7.11}, "static_screening_length_in_r²SCAN+rVV10_Å": 46.2, "carriers_trapped_by_the_perfect_sheet": {"about": "In the same cells and methods, the sheet with no defect was searched for a pair of holes or of electrons that traps itself, from joined atoms and broken bonds, and in HSE06 for a single carrier, from a few distortions. A positive depth means that they are lower trapped than in the band, and a negative one that the state is metastable. No barrier to trapping was calculated, and none of this was checked against a measurement.", "states": [{"carriers": "two holes", "structure_in_HSE06": "Of the host's atoms, these have drawn together: S–S from 3.66 to 2.11 Å. Of the host's atoms, these have drawn apart: S–Sn from 2.56 to 3.73 Å and S–Sn from 2.56 to 3.74 Å. The sheet bends by 0.2 Å across the cell.", "transition": "(+2/0)", "above_the_valence_band_eV": {"HSE06": 0.08, "screened hybrid": 0.51, "r²SCAN+rVV10": -0.37}}]}, "formation_energy_eV_per_formula_unit": {"HSE06": -1.36, "r²SCAN+rVV10": -1.38, "rev-vdW-DF2": -1.11}}, "formation_energy_when_neutral_eV": {"caution": "Some of these results are doubtful; see the notes after them.", "from non-magnetic bcc V": {"HSE06": 0.15, "r²SCAN+rVV10": 0.7, "rev-vdW-DF2": 0.43}, "notes_on_the_results": {"caution": ["At the charge 0 the same atoms were 2.5 eV lower as another defect, in HSE06, which isn't counted."]}}, "energy_released_as_the_free_neutral_atom_joins_the_sheet_eV": {"HSE06": 3.37, "r²SCAN+rVV10": 4.22, "rev-vdW-DF2": 5.13}, "charge_with_the_Fermi_level_at_mid_gap": {"HSE06": "+1", "screened hybrid": "+1", "r²SCAN+rVV10": "+1 or 0", "rev-vdW-DF2": "0"}, "charges_stable_within_the_gap": {"HSE06": [2, 1, 0, -1], "screened hybrid": [2, 1, 0, -1]}, "charge_transition_levels": [{"transition": "(+2/+1)", "caution": "Some of these results are doubtful; see the notes after them.", "from_the_vacuum_eV": {"HSE06": -7.06, "screened hybrid": -7.1, "r²SCAN+rVV10": -6.88, "rev-vdW-DF2": -6.79, "r²SCAN+rVV10 with spin–orbit coupling": -6.88}, "above_the_valence_band_eV": {"HSE06": 0.38, "screened hybrid": 0.92, "r²SCAN+rVV10": 0.24, "rev-vdW-DF2": 0.16, "r²SCAN+rVV10 with spin–orbit coupling": 0.23}, "below_the_conduction_band_eV": {"HSE06": 2.14, "screened hybrid": 2.66, "r²SCAN+rVV10": 1.72, "rev-vdW-DF2": 1.33, "r²SCAN+rVV10 with spin–orbit coupling": 1.72}, "notes_on_the_results": {"caution": ["At the charge +1 the same atoms were 0.8 eV lower as another defect, in r²SCAN+rVV10's rough search, which isn't counted."]}}, {"transition": "(+1/0)", "caution": "Some of these results are doubtful; see the notes after them.", "from_the_vacuum_eV": {"HSE06": -5.76, "screened hybrid": -5.86, "r²SCAN+rVV10": -6.04, "rev-vdW-DF2": -6.33, "r²SCAN+rVV10 with spin–orbit coupling": -6.04}, "above_the_valence_band_eV": {"HSE06": 1.69, "screened hybrid": 2.16, "r²SCAN+rVV10": 1.08, "rev-vdW-DF2": 0.62, "r²SCAN+rVV10 with spin–orbit coupling": 1.07}, "below_the_conduction_band_eV": {"HSE06": 0.84, "screened hybrid": 1.42, "r²SCAN+rVV10": 0.88, "rev-vdW-DF2": 0.86, "r²SCAN+rVV10 with spin–orbit coupling": 0.88}, "notes_on_the_results": {"caution": ["At the charge +1 the same atoms were 0.8 eV lower as another defect, in r²SCAN+rVV10's rough search, which isn't counted. At the charge 0 the same atoms were 2.5 eV lower as another defect, in HSE06, which isn't counted."]}}, {"transition": "(0/-1)", "caution": "Some of these results are doubtful; see the notes after them.", "from_the_vacuum_eV": {"HSE06": -5.02, "screened hybrid": -5.02, "r²SCAN+rVV10": -4.92, "r²SCAN+rVV10 with spin–orbit coupling": -4.91}, "above_the_valence_band_eV": {"HSE06": 2.42, "screened hybrid": 3.0, "r²SCAN+rVV10": 2.19, "r²SCAN+rVV10 with spin–orbit coupling": 2.2}, "below_the_conduction_band_eV": {"HSE06": 0.1, "screened hybrid": 0.58, "r²SCAN+rVV10": -0.24, "r²SCAN+rVV10 with spin–orbit coupling": -0.24}, "notes_on_the_results": {"caution": ["At the charge 0 the same atoms were 2.5 eV lower as another defect, in HSE06, which isn't counted."]}}], "agreement_of_the_methods": "HSE06, r²SCAN+rVV10 and rev-vdW-DF2 agree on the sign of the formation energy from the elements, and span 0.55 eV, or 79% of the largest. HSE06, screened hybrid, r²SCAN+rVV10 and rev-vdW-DF2 disagree on its charge at mid-gap, though a level lies close to there. From the vacuum, the 4 functionals' (+2/+1) levels span 0.31 eV, or 12% of HSE06's gap. From the vacuum, the 4 functionals' (+1/0) levels span 0.57 eV, or 23% of HSE06's gap. From the vacuum, the 3 functionals' (0/-1) levels span 0.10 eV, or 4% of HSE06's gap.", "states": [{"charge": 2, "method": "HSE06", "net_spin_μB": 1, "structure": "One V lies 1.36 Å from the sheet's middle plane, in line with a site of S on the sheet's far side along the normal, with 4 S at 2.24 (×2), 2.29 and 2.56 Å and 3 Sn at 2.65 and 2.92 (×2) Å. Of the host's atoms, these have drawn apart: S–Sn from 2.56 to 3.14 Å (×2). The sheet bends by 0.1 Å across the cell.", "largest_moments_μB": ["V 1.45", "Sn -0.14", "S -0.07", "S -0.07", "S -0.07"], "Bader_charges_e": ["V +1.38"], "one_electron_levels_in_the_gap_eV": {"HSE06": ["0.23: up, filled, 59% on S, 36% on V, 6% on Sn", "1.96: up, empty, 50% on S, 27% on V, 23% on Sn", "0.75: down, filled, 61% on S, 24% on Sn, 15% on V"], "r²SCAN+rVV10 with spin–orbit coupling": ["0.28: filled", "0.61 (×2): filled", "1.45: empty", "1.71 (×2): empty", "1.74 (×2): empty"]}, "charge_correction_eV": 2.44, "nearest_atoms": ["V 0.00 0.00 -1.45", "S -2.10 -0.69 -1.78", "S 2.10 -0.69 -1.77", "S 0.00 2.29 -1.56", "S 0.00 0.31 1.10", "Sn 0.00 -2.22 -0.01", "Sn 2.01 1.48 0.06", "Sn -2.00 1.49 0.07"], "next_states_found": [{"higher_by_eV": {"HSE06": 0.06}, "net_spin_μB": 3, "structure": "One V lies 1.31 Å from the sheet's middle plane, in line with a site of S on the sheet's far side along the normal, with 4 S at 2.26, 2.32, 2.34 and 2.44 Å and 3 Sn at 2.75, 2.85 and 2.94 Å. Of the host's atoms, these have drawn apart: S–Sn from 2.56 to 3.15 Å, S–Sn from 2.56 to 3.25 Å and S–Sn from 2.56 to 3.27 Å. The sheet bends by 0.2 Å across the cell."}]}, {"charge": 1, "method": "HSE06", "net_spin_μB": 2, "structure": "One V lies 1.29 Å from the sheet's middle plane, in line with a site of S on the sheet's far side along the normal, with 4 S at 2.30 (×2), 2.40 and 2.49 Å and 3 Sn at 2.58 and 2.88 (×2) Å. Of the host's atoms, these have drawn apart: S–Sn from 2.56 to 3.22 Å (×2). The sheet bends by 0.2 Å across the cell.", "largest_moments_μB": ["V 1.85"], "Bader_charges_e": ["V +1.35"], "one_electron_levels_in_the_gap_eV": {"HSE06": ["0.09: up, filled, 61% on S, 32% on V, 7% on Sn", "0.41: up, filled, 52% on S, 42% on V, 6% on Sn", "0.71: up, filled, 60% on S, 20% on Sn, 20% on V", "0.75: down, filled, 62% on S, 26% on Sn, 12% on V"], "r²SCAN+rVV10 with spin–orbit coupling": ["0.44: filled", "0.71: filled", "0.86: filled", "0.95: filled", "1.84: empty"]}, "charge_correction_eV": 0.63, "nearest_atoms": ["V 0.00 0.00 -1.46", "S 1.55 -1.66 -1.80", "S -0.67 2.17 -1.79", "S -2.08 -1.20 -1.66", "S -0.29 -0.17 1.01", "Sn 2.01 1.16 -0.32", "Sn -0.26 -2.48 -0.01", "Sn -2.28 1.02 -0.01"], "next_states_found": [{"higher_by_eV": {"HSE06": 0.51}, "net_spin_μB": 4, "structure": "One V lies 1.17 Å from the sheet's middle plane, in line with a site of S on the sheet's far side along the normal, with 4 S at 2.30, 2.39 (×2) and 2.43 Å and 3 Sn at 2.69 (×2) and 2.84 Å. Of the host's atoms, these have drawn apart: S–Sn from 2.56 to 3.20 Å (×2)."}, {"higher_by_eV": {"HSE06": 0.63}, "net_spin_μB": 0, "structure": "One V lies 1.16 Å from the sheet's middle plane, in line with a site of S on the sheet's far side along the normal, with 4 S at 2.18, 2.29 (×2) and 2.67 Å and 3 Sn at 2.61 (×2) and 2.93 Å. Of the host's atoms, these have drawn apart: S–Sn from 2.56 to 3.08 Å (×2). The sheet bends by 0.1 Å across the cell."}]}, {"charge": 0, "method": "HSE06", "net_spin_μB": 1, "structure": "One V lies 1.07 Å from the sheet's middle plane, in a hollow, with 4 S at 2.20, 2.44 (×2) and 2.54 Å and 3 Sn at 2.57 (×2) and 2.98 Å. Of the host's atoms, these have drawn apart: S–Sn from 2.56 to 3.11 Å (×2) and S–Sn from 2.56 to 3.14 Å (×2).", "largest_moments_μB": ["V 1.36", "S -0.14"], "Bader_charges_e": ["V +1.30"], "one_electron_levels_in_the_gap_eV": {"HSE06": ["0.46: up, filled, 52% on S, 42% on V, 6% on Sn", "0.85 (×2): up, filled, 60% on S, 25% on V, 16% on Sn", "1.16 (×2): down, filled, 62% on S, 24% on Sn, 15% on V"], "r²SCAN+rVV10 with spin–orbit coupling": ["0.85: filled", "0.88: filled", "0.98: filled", "1.04: filled", "1.07: filled"]}, "nearest_atoms": ["V 0.00 0.00 -1.11", "S 1.78 -1.03 -1.88", "S -2.32 -0.61 -1.59", "S -0.63 2.31 -1.59", "S -0.51 0.30 1.36", "Sn -0.25 -2.24 0.13", "Sn 1.81 1.34 0.14", "Sn -2.35 1.36 0.10"], "next_states_found": [{"higher_by_eV": {"HSE06": 0.09}, "net_spin_μB": 3, "structure": "One V lies 1.14 Å from the sheet's middle plane, in line with a site of S on the sheet's far side along the normal, with 4 S at 2.33, 2.40 and 2.48 (×2) Å and 3 Sn at 2.58, 2.69 and 2.87 Å. Of the host's atoms, these have drawn apart: S–Sn from 2.56 to 3.10 Å, S–Sn from 2.56 to 3.22 Å and S–Sn from 2.56 to 3.23 Å. The sheet bends by 0.2 Å across the cell."}, {"higher_by_eV": {"HSE06": 0.33}, "net_spin_μB": 3, "structure": "One V lies 1.27 Å from the sheet's middle plane, in a hollow, with 4 S at 2.29 (×2), 2.38 and 2.49 Å and 3 Sn at 2.57 and 2.90 (×2) Å. Of the host's atoms, these have drawn apart: S–Sn from 2.56 to 3.24 Å (×2). The sheet bends by 0.2 Å across the cell."}]}, {"charge": -1, "method": "HSE06", "net_spin_μB": 2, "structure": "One V lies 1.04 Å from the sheet's middle plane, in line with a site of S on the sheet's far side along the normal, with 4 S at 2.35, 2.46 (×2) and 2.51 Å and 3 Sn at 2.58 (×2) and 2.91 Å. Of the host's atoms, these have drawn apart: S–Sn from 2.56 to 3.10 Å (×2) and S–Sn from 2.56 to 3.19 Å (×2). The sheet bends by 0.2 Å across the cell.", "largest_moments_μB": ["V 1.93"], "Bader_charges_e": ["V +1.28"], "one_electron_levels_in_the_gap_eV": {"HSE06": ["0.05 (×2): up, filled, 89% on S, 7% on Sn", "0.73: up, filled, 49% on V, 44% on S, 7% on Sn", "0.90: up, filled, 55% on S, 37% on V, 8% on Sn", "1.23: up, filled, 58% on S, 22% on Sn, 20% on V", "1.54: up, filled, 58% on S, 24% on V, 18% on Sn", "0.07: down, filled, 92% on S, 8% on Sn", "0.21: down, filled, 92% on S, 7% on Sn", "1.47: down, filled, 60% on S, 27% on Sn, 12% on V", "1.50: down, filled, 67% on S, 25% on Sn, 9% on V"], "r²SCAN+rVV10 with spin–orbit coupling": ["0.05: filled", "0.10: filled", "0.96: filled", "1.05: filled", "1.17: filled", "1.27 (×2): filled", "1.81: filled"]}, "charge_correction_eV": 0.59, "nearest_atoms": ["V 0.00 0.00 -1.14", "S 1.91 -1.10 -1.94", "S -2.32 -0.62 -1.63", "S -0.62 2.32 -1.64", "S -0.44 0.26 1.32", "Sn 1.92 1.31 0.00", "Sn -0.17 -2.31 0.01", "Sn -2.28 1.32 0.12"], "next_states_found": [{"higher_by_eV": {"HSE06": 0.74}, "net_spin_μB": 0, "structure": "One V lies 0.96 Å from the sheet's middle plane, in line with a site of S on the sheet's far side along the normal, with 4 S at 2.22, 2.37 (×2) and 2.55 Å and 3 Sn at 2.55 (×2) and 2.93 Å. Of the host's atoms, these have drawn apart: S–Sn from 2.56 to 3.09 Å (×2) and S–Sn from 2.56 to 3.18 Å (×2)."}]}], "lowest_neutral_shapes_of_the_search": [{"method": "r²SCAN+rVV10, roughly, in the small cell", "above_the_lowest_eV": 0.0, "net_spin_μB": 1, "structure": "One V lies 1.07 Å from the sheet's middle plane, in a hollow, with 4 S at 2.18, 2.42 (×2) and 2.59 Å and 3 Sn at 2.57 (×2) and 2.94 Å. Of the host's atoms, these have drawn apart: S–Sn from 2.57 to 3.12 Å and S–Sn from 2.57 to 3.13 Å (×3)."}, {"method": "r²SCAN+rVV10, roughly, in the small cell", "above_the_lowest_eV": 0.31, "net_spin_μB": 3, "structure": "One V lies 1.07 Å from the sheet's middle plane, in line with a site of S on the sheet's far side along the normal, with 4 S at 2.30, 2.34, 2.47 and 2.51 Å and 3 Sn at 2.55, 2.68 and 2.79 Å. Of the host's atoms, these have drawn apart: S–Sn from 2.57 to 3.22 Å and S–Sn from 2.57 to 3.24 Å."}, {"method": "r²SCAN+rVV10, roughly, in the small cell", "above_the_lowest_eV": 0.69, "net_spin_μB": 1, "structure": "One Sn lies 1.46 Å along the normal and 0.56 Å sideways from a site of Sn, with 3 S at 2.36, 2.43 and 2.62 Å and 1 V at 2.58 Å. From it, that site's other neighbours are 3 S at 2.95, 3.88 and 4.44 Å. One V lies 0.88 Å along the normal and 0.49 Å sideways from a site of Sn, with 4 S at 2.19, 2.34, 2.36 and 2.55 Å and 3 Sn at 2.58, 3.28 and 3.43 Å. Of the host's atoms, these have drawn apart: S–Sn from 2.57 to 3.07 Å and S–Sn from 2.57 to 3.20 Å. The sheet bends by 0.2 Å across the cell."}, {"method": "r²SCAN+rVV10, roughly, in the small cell", "above_the_lowest_eV": 0.9, "net_spin_μB": 5, "structure": "One V lies 0.91 Å from the sheet's middle plane, in line with a site of S on the sheet's far side along the normal, with 4 S at 2.37 (×3) and 2.38 Å and 3 Sn at 2.64 Å."}], "the_same_neutral_atoms_as_another_defect": {"lower_by_eV": {"HSE06": 2.55, "r²SCAN+rVV10": 2.32}, "method": "HSE06", "net_spin_μB": 3, "structure": "One Sn lies 1.56 Å beyond the sheet's outer plane of atoms, in line with a site of Sn along the normal, with 3 S at 2.61 Å and 1 V at 3.07 Å. One V lies 0.07 Å along the normal from a site of Sn, with 6 S at 2.49 (×3) and 2.56 (×3) Å and 1 Sn at 3.07 Å."}, "run_times": ["r²SCAN+rVV10 single point in our DFT code (36 atoms): 12 s on 4 vCPUs (AMD EPYC).", "r²SCAN+rVV10 rough relaxations of the search, up to eight in turn, in our DFT code, 21 runs (37 atoms): 87 to 1,516 s each on 4 vCPUs (AMD EPYC 9755).", "relaxations with a learned potential, and not DFT (37 atoms): 3 s on one shared H100.", "r²SCAN+rVV10 single point in our DFT code, 6 runs (108 to 109 atoms): 27 to 140 s each on 16 vCPUs (AMD EPYC, AMD EPYC 9755).", "r²SCAN+rVV10 relaxation in our DFT code, 15 runs (109 atoms): 124 to 529 s each on 16 vCPUs (AMD EPYC 9755, Intel Xeon 6975P-C, Intel Xeon Platinum 8488C).", "HSE06 single point in our DFT code (108 atoms): 14 s on one H100.", "HSE06 relaxation in our DFT code, 18 runs (109 atoms): 17 to 104 s each on one H100.", "r²SCAN+rVV10 search for a lower electronic state in our DFT code, 7 runs (109 atoms): 327 to 878 s each on 16 vCPUs (AMD EPYC 9755).", "HSE06 search for a lower electronic state in our DFT code, 7 runs (109 atoms): 32 to 47 s each on one H100.", "screened hybrid single point in our DFT code (108 atoms): 26 s on one H200.", "screened hybrid single point with a search for a lower electronic state in our DFT code, 4 runs (109 atoms): 96 to 104 s each on one H100.", "rev-vdW-DF2 single point in our DFT code (108 atoms): 23 s on 16 vCPUs (AMD EPYC).", "rev-vdW-DF2 relaxation with a search for a lower electronic state in our DFT code, 4 runs (109 atoms): 338 to 427 s each on 16 vCPUs (AMD EPYC 9755).", "r²SCAN+rVV10 spin–orbit single point in our DFT code (108 atoms): 13 s on one H200.", "r²SCAN+rVV10 spin–orbit single point with a search for a lower electronic state in our DFT code, 4 runs (109 atoms): 26 to 36 s each on one H100."]}